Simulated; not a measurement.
{"formula": "Cr12Al17", "space_group": "I-43m", "property": "plasma frequency and Fermi velocity", "method": {"name": "r²SCAN", "program": "The DFT code and BoltzTraP2 26.3.1", "known_error": "In our tests on 28 metals, its plasma frequencies missed the measured ones by 13% in the median and were mostly too high, most of all in the magnets Fe and FeSn, at 1.7 and 2.6 times the measured."}, "notes": ["BoltzTraP2 interpolated the bands from 6002 irreducible k-points. The sums over the Fermi surface are at 300 K, without spin–orbit coupling, averaged over magnetic domains. The plasma frequency is Drude's, unscreened. All electrons are taken to have one mean free path λ, which isn't calculated. Correlations that make electrons heavier are left out.", "These are the figures of the magnetic order that is given, and can change much with that order.", "The remaining notes are on the crystal's structure and ground state.", "r²SCAN puts the magnetic metals Cr, Fe and Co too low in energy beside many of their compounds, so one that has been made can seem unstable, most of all where that element is among its competing phases.", "r²SCAN can give a metal moments that are too large, or that the real one lacks, and can choose the wrong order.", "r²SCAN's large moments on Cr made several metals' volumes over 5% too large in our tests."], "caution": "The crystal's structure or ground state is in some doubt; see the notes after the results.", "structure": {"cell": {"a": 9.51}, "sites": [["Cr", "24g", 0.0875, 0.0875, 0.276], ["Al", "2a", 0, 0, 0], ["Al", "8c", 0.3247, 0.3247, 0.3247], ["Al", "24g", 0.1398, 0.1398, 0.5435]], "relaxed_in": "r²SCAN", "starting_structure": "a calculated one from the Open Quantum Materials Database"}, "values": {"plasma_frequency_eV": 1.44, "rms_fermi_velocity_1e5_m_per_s": 1.56, "resistivity_times_mean_free_path_1e-16_ohm_m2": 40.3}, "ground_state": {"method": "r²SCAN", "program": "dft", "energy_above_hull_meV_per_atom": 220, "magnetic_order": "antiferromagnetic"}, "notes_on_the_results": {"notes": ["On their own k-mesh, these sums have 0.48 states per eV and atom at the Fermi level.", "The remaining notes are on the crystal's structure and ground state.", "A non-collinear magnetic order, of which none was calculated, is likely to be lower.", "In its magnetic order, a distortion strains the crystal by up to 0.3% and shifts atoms by up to 0.09 Å, which is averaged out in the structure that is given."]}, "run_times": {"this_property": ["r²SCAN single point with band energies, 28 runs (29 atoms, 6×6×6 k-mesh, spin-polarised): from 3.0 min (bands at 98 k-points) to 12 min (bands at 401 k-points) on 16 vCPUs, summing to 2.9 h.", "BoltzTraP2, band interpolation and Boltzmann transport, 4 runs (29 atoms, 20 bands): from 7 s (98 irreducible k-points) to 32 s (2,004 irreducible k-points) on 4 vCPUs (AMD EPYC), summing to 54 s.", "BoltzTraP2, band interpolation and Boltzmann transport (29 atoms, 20 bands, 6,002 irreducible k-points): 71 s on 32 vCPUs (Intel Xeon).", "Together these used 46 vCPU-hours."]}}